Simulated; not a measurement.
{"formula": "CrPa(PO4)2", "space_group": "C2/m", "property": "magnetic ordering temperature, exchange couplings and magnons", "method": {"name": "r²SCAN+U (U = 1 eV on Cr) fit to collinear orders' energies, with a classical Monte Carlo", "program": "The DFT code and UppASD 6.0.2", "known_error": "On oxides and fluorides with a U it was mostly too low, and came within a quarter of the measured ordering temperature for 7 of 9 in our first test but only 1 of 11 in a second, where it gave 0.1 to 2 times the measured one, and it was far too high for a ferromagnetic iodide."}, "notes": ["These values belong to the calculated collinear order, which may well not be the real one, and another order would have others.", "The couplings are from the energies of collinear orders, with the relaxed crystal held. 20 runs were made, in cells of up to 24 atoms. The k-meshes have 72 to 135 points.", "The Curie–Weiss temperature is much rougher than an ordering temperature, and can have the wrong sign where couplings compete.", "With a U the couplings and magnons may still be too strong. Classical spins order too low, which can hide that in the temperature.", "The remaining notes are on the crystal's structure and ground state.", "Few compounds of Pa have been made, so a missing competing phase is likelier than usual.", "A partly filled 5f shell has several states in r²SCAN, and a calculation can end in one that is up to 0.1 eV per atom above the lowest, with another gap and another ranking of the magnetic orders.", "r²SCAN puts the filled 5f levels of protactinium too high and the empty ones too low, so the real gap may be much wider than r²SCAN's, as it was by 1.5 to 2 eV in our tests of three dioxides.", "With spin–orbit coupling a gap in r²SCAN+U is usually too narrow, so it needn't be nearer the real one than the gap without.", "r²SCAN+U can choose the wrong magnetic order, or give one to a crystal that really has none.", "With a U, an order of the d orbitals can distort a crystal far more than it really does."], "caution": "Some of these results are doubtful; see the notes after them.", "structure": {"cell": {"a": 10.513, "b": 5.2, "c": 7.255, "beta": 131.6}, "sites": [["Cr", "2a", 0, 0, 0], ["Pa", "2c", 0, 0, 0.5], ["P", "4i", 0.4109, 0, 0.6727], ["O", "4i", 0.2765, 0, 0.6962], ["O", "4i", 0.3409, 0, 0.4112], ["O", "8j", 0.0206, 0.252, 0.8025]], "relaxed_in": "r²SCAN+U (U = 1 eV on Cr)", "starting_structure": "a calculated one from the Alexandria database"}, "values": {"curie_temperature_K": null}, "ground_state": {"method": "r²SCAN+U", "program": "dft", "energy_above_hull_meV_per_atom": 83, "magnetic_order": "ferromagnetic", "kind_of_order_is_decided_in_this_method": false}, "notes_on_the_results": {"notes": ["The fit is too poor for any of the figures below to be given as a value. Such a misfit comes from couplings of more than two spins, from orbitals that are filled differently in different orders, or from longer couplings than could be fitted.", "They are fitted to E = −Σ J e·e over pairs of unit vectors, so a positive J favours parallel spins. There are 7 couplings, out to 6.0 Å, which take in those of longer bonds. Of the couplings, 4 are too small to tell from none, and taken as none. The fit has no separate term for one bond within that reach, at 6.03 Å, so its coupling is either missing or taken in by others. The fit misses the energies by 0.82 meV per spin, where those energies span 6.5 meV per spin. The spins are Cr 4.0 and Pa 1.0 μB, by the orders' net moments. Spin–orbit coupling is left out, and the functional describes the f moments of Pa badly, so what follows may be far from the truth.", "The chief couplings in meV, each with the first atom's number of such neighbours: Cr–Pa +1.88 (2 at 3.63 Å); Pa–Pa −2.59 (2 at 5.20 Å); Cr–Cr +0.63 (4 at 6.03 Å).", "All of one atom's couplings add up to: Cr +6.28, Pa −1.41 meV.", "Cooled in UppASD, the model ends in a spiral or canted state, 2.0 meV per spin below this order. That gain is 61.7% of the cooled state's energy. In that state the Pa–Pa pairs at 5.20 Å that are parallel in this order have a mean cosine of −1.00, and the Cr–Cr pairs at 6.03 Å that are parallel in this order have a mean cosine of 0.00.", "In a classical Monte Carlo (UppASD) the cooled state orders at 10.0 K, against 28 K in mean field. That state isn't the collinear order that was calculated. In one direction its order has next to no stiffness, since its layers or chains are hardly coupled or since couplings cancel, and a lone layer or chain of such spins never quite orders. So the Monte Carlo's figure is only an estimate: the temperature at which the order spreads across the finite sample that was simulated, or across one of its layers. Whether and where the real crystal orders would depend on its anisotropy and on quantum fluctuations, which are left out. The Curie–Weiss temperature is +15 K for these classical spins.", "With the same couplings, quantum spins that all had one S would have mean-field and Curie–Weiss temperatures (S + 1)/S times as large as these classical ones. But the model's moments differ in size, and if the real spins do too, no such factor holds.", "The remaining notes are on the crystal's structure and ground state.", "The crystal's relaxation moved far from the starting structure.", "The crystal's relaxation began in space group P-3m1 with 12 atoms in the primitive cell, and didn't keep that symmetry.", "The ground state's moments on protactinium are the spins alone, without the orbital moments that spin–orbit coupling brings. The real moments on protactinium, and their order, may be quite different, or they may vanish.", "The magnetic order is undecided, since the lowest states are too close to rank with confidence.", "The gap depends on the order: in r²SCAN+U and on the same k-points, another state, with opposed spins and no net moment, has a gap that is 0.09 eV wider."]}, "run_times": {"this_property": ["r²SCAN+U single point, 18 runs (24 atoms, spin-polarised): from 19 s (72 k-points) to 2.6 min (75 k-points) on 16 vCPUs, summing to 18 min.", "r²SCAN+U single point, 2 runs (12 atoms, 135 k-points, spin-polarised): 29 to 35 s each on 4 vCPUs (AMD EPYC).", "UppASD, classical Heisenberg Monte Carlo temperature scan with the model's ground state (2 spins and 5 couplings per cell, supercells of some thousands of spins): 34 s on 16 vCPUs (Intel Xeon).", "Together these used 4.9 vCPU-hours."]}}